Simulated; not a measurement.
{"formula": "Ti2Se2S", "space_group": "R-3m", "property": "Bader charges", "method": {"name": "r²SCAN+rVV10, with Bader's analysis of the density", "program": "our DFT code", "known_error": "In our tests on over 100 crystals, our DFT code's and VASP's mean charges of an element differed by 0.01 e in the median, and by about 0.3 e at most, in perchlorates, where our DFT code's match a calculation with all the electrons."}, "notes": ["A Bader charge is not an oxidation state: in a salt it's usually smaller, and in an alloy it also counts how the atoms share the space.", "Our own script averages the atoms' charges, and gives any maximum of the density on a bond between two like atoms of a non-metal or metalloid to those atoms.", "Electrons between the atoms, as in an electride, count as an atom's unless the density has a maximum there."], "structure": {"cell": {"a": 3.527, "c": 26.632}, "sites": [["Ti", "6c", 0, 0, 0.3852], ["Se", "6c", 0, 0, 0.2237], ["S", "3a", 0, 0, 0]], "relaxed_in": "r²SCAN+rVV10", "starting_structure": "a calculated one from the Alexandria database"}, "values": {"mean_charges_e": {"Ti": 1.61, "Se": -0.85, "S": -1.53}, "mean_basin_volumes_Å3": {"Ti": 9.6, "Se": 28.0, "S": 20.5}}, "ground_state": {"method": "r²SCAN+rVV10", "program": "our DFT code", "energy_above_hull_meV_per_atom": 73, "magnetic_order": "none"}, "run_times": {"this_property": ["Our DFT code, r²SCAN+rVV10 single point with Bader charges (5 atoms, 1,024 k-points): 17 s on 4 vCPUs (Intel Xeon)."]}}